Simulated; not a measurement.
{"formula": "RbH3P2O6", "space_group": "P-1", "property": "lattice thermal conductivity", "of": {"temperature_K": 600}, "method": {"name": "the phonons' Boltzmann equation with three-phonon, four-phonon and isotope scattering, and wave-like tunnelling between branches, on forces from r²SCAN", "program": "The DFT code, phono3py 4.13 and FourPhonon 1.3, with our own scripts for the force constants", "known_error": "In our tests near 300 K, some in PBEsol, crystals that were too anharmonic for this method or had imaginary modes came out at 0.3 to 4 times the measured value."}, "notes": ["The crystal is taken as perfectly ordered, and any mixing of its elements on one kind of site, as in a solid solution, would usually lower the conductivity, and greatly if their masses differ widely.", "An element's sites are numbered in the order in which the structure lists them.", "Wavevectors q are in the reciprocal axes of the conventional cell.", "The remaining notes are on the crystal's structure and ground state.", "The gap in r²SCAN is typically 20 to 30% too narrow, by our tests."], "caution": "Some of these results are doubtful; see the notes after them.", "values": {"conductivity_W_per_m_K": null}, "structure": {"cell": {"a": 7.286, "b": 7.375, "c": 7.625, "alpha": 89.74, "beta": 64.16, "gamma": 62.88}, "sites": [["Rb", "2i", 0.0365, 0.3159, 0.2742], ["H", "2i", 0.1001, 0.8056, 0.2789], ["H", "2i", 0.3427, 0.2298, 0.8391], ["H", "2i", 0.4518, 0.7066, 0.6674], ["P", "2i", 0.3337, 0.0333, 0.63], ["P", "2i", 0.4657, 0.5672, 0.1461], ["O", "2i", 0.1326, 0.205, 0.6125], ["O", "2i", 0.2566, 0.8011, 0.2109], ["O", "2i", 0.3159, 0.4305, 0.8844], ["O", "2i", 0.3261, 0.8268, 0.6334], ["O", "2i", 0.3502, 0.0856, 0.8185], ["O", "2i", 0.3835, 0.447, 0.2943]], "relaxed_in": "r²SCAN", "starting_structure": "a calculated one from the Materials Project"}, "ground_state": {"method": "r²SCAN", "program": "dft", "energy_above_hull_meV_per_atom": 42, "magnetic_order": "none"}, "notes_on_the_results": {"notes": ["The conductivity isn't settled, since the calculation gives its phonons a mean width of 19.5% of their frequencies, counting none as over 100%, which is too wide for the method, whose limit is 8%. That width may be the method's error, since the crystal has stiff bonds, with phonons up to 2955 cm⁻¹, and where such bonds swing, as in a molecular ion, this method can overstate four-phonon scattering. Without four-phonon scattering, whose calculated rates are unsure once they are so high, the mean width would be 7.6%. The fitted force constants give no imaginary phonon.", "The solution itself came to 1.34 W/(m K), as a mean over directions. That and the figures below may be far off, and count as no values. In our tests, crystals that were too anharmonic mostly came out at 0.4 to 0.9 times their measured conductivities, but CuI at 4 times. The force constants were fitted to the forces in 142 randomly displaced supercells, with Born charges found by perturbation theory with r²SCAN.", "By direction, the solution came to 1.46 W/(m K) along a, 1.80 along b and 0.90 along c, and its principal values are 0.77, 1.43 and 1.81. The lowest lies 4° from the normal to a and b.", "The heat capacity is 2.38 MJ/(m³ K). In displacements as large as classical thermal motion's, the cubic forces are 22% of the harmonic ones. The strongest bonds set that figure, which says little of a loosely held atom. Over all the modes, most of which carry little heat, the phonons' widths are on average 19.5% of their frequencies, and would be 7.6% without four-phonon scattering. Four-phonon collisions make 43% of the scattering of those that carry the heat.", "Half of the heat is carried by phonons below 42 cm⁻¹, and nine tenths below 442, in a spectrum that reaches 2955 and whose widest gap runs from 2344 to 2867. Half is carried by free paths of over 1.0 nm, in modes that hold 1.5% of the heat capacity. Half is carried by phonons that are faster than 1.8 km/s, and half by those that live longer than 0.72 ps. These medians follow whichever modes still carry the heat, so more scattering can raise them. Those figures are of the mean over directions. In the worst one, half of the heat is carried by modes that hold 0.60% of the heat capacity, and the carriers' velocities have a median component that way of 1.2 km/s, and their lifetimes a median of 0.86 ps. In the best, those are 2.0%, 1.3 km/s and 0.46 ps.", "By frequency, in steps of 50 cm⁻¹ from zero, the shares of the heat are 56, 11, 4, 3, 3, 3, 4, 2, 5 and 5%, with 5% above 500. By branch, counted from the lowest at each wavevector, the first 6 carry 18, 21, 17, 2, 1 and 1%, and the other 66 together 40%.", "These are the 8 modes with the largest shares of the heat on this mesh of 245 wavevectors, each with its number of equivalent wavevectors, its frequency, speed and lifetime, and their joint share: branch 3 at q = (1/7, 0, 0), ×2, 36 cm⁻¹, 3.8 km/s, 2.1 ps, 2.9%; branch 3 at q = (0, 1/7, 0), ×2, 25 cm⁻¹, 3.4 km/s, 2.4 ps, 2.6%; branch 2 at q = (1/7, 1/7, 0), ×2, 19 cm⁻¹, 2.3 km/s, 5.1 ps, 2.6%; branch 3 at q = (1/7, 1/7, 0), ×2, 29 cm⁻¹, 3.7 km/s, 2.0 ps, 2.6%; branch 2 at q = (0, 1/7, 0), ×2, 18 cm⁻¹, 2.5 km/s, 4.2 ps, 2.4%; branch 1 at q = (0, 0, 1/5), ×2, 17 cm⁻¹, 1.8 km/s, 5.4 ps, 2.1%; branch 3 at q = (0, 0, 1/5), ×2, 33 cm⁻¹, 3.1 km/s, 1.4 ps, 1.6%; branch 3 at q = (1/7, 0, 1/5), ×2, 33 cm⁻¹, 3.1 km/s, 1.3 ps, 1.6%. The modes nearest Γ also stand for the longer waves that the mesh misses, so their shares, and those of the lowest frequencies, depend on the mesh. The four-phonon rates are sampled at random, so the lifetime and share of a mode that is scattered mostly that way can be far off.", "It would be 13% higher without four-phonon scattering, the same with one isotope of each element, and the same by relaxation times, which treat every collision as resisting the flow. Tunnelling between modes gives 87% of it, or 1.2 W/(m K), which is left out of the shares of the heat above. In grains of 100 nm, whose walls scatter every phonon, it is 1.33 W/(m K), or 99% as much. That includes 1.2 W/(m K) of tunnelling, which was calculated again with the walls' scattering added to the modes' widths. Of the heat in those grains, tunnelling aside, half is carried below 44 cm⁻¹ and nine tenths below 444, and the lowest three branches carry 54%. With tunnelling, the conductivity within such a grain is 1.46 W/(m K) along a, 1.79 along b and 0.89 along c. Tunnelling isn't calculated again for the mean values without four-phonon scattering and with one isotope of each element, but is held at 1.2 W/(m K).", "By the fitted force constants, the lowest optical mode at Γ is 49 cm⁻¹, with 91% of its kinetic energy on Rb; and the lowest mode of the waves that double the cell, at q = (0, 0, 1/2), is 27 cm⁻¹, with 45% of its kinetic energy on Rb, 37% on O and 16% on P (11% on P1). Under 40 cm⁻¹ the fit can be off by tens of cm⁻¹, and can hide a weak instability. A mode can be low because its atoms are heavy, so these shares needn't show which atom is held most loosely.", "At 600 K its phonons are strongly damped. Heat then also shifts their frequencies, which is left out, and can change the value by a third or more. The widths and the four-phonon share may be too high, and the conductivity too low, since the crystal has stiff bonds, with phonons up to 2955 cm⁻¹, and where such bonds swing, as in a molecular ion, this method can overstate four-phonon scattering. Hydrogen's zero-point motion is large, and its effect on the force constants is left out. In our test, r²SCAN gave LiH 1.5 times its measured conductivity, and NaH 3 times a pressed pellet's.", "A separate calculation of its harmonic spectrum, by frozen waves, found no imaginary mode at its own wavevectors."]}, "run_times": {"this_property": ["Drawing of randomly displaced supercells: 6 s on 4 vCPUs (AMD EPYC).", "r²SCAN single point, 146 runs: from 5 s (72 atoms, 4 k-points) to 30 s (120 atoms, 2×2×2 k-mesh) on 16 vCPUs (AMD EPYC), summing to 24 min.", "r²SCAN DFPT permittivity and Born charges with their ground state (24 atoms, 36 k-points, further k-points of its own for the field's response): 16 s on 16 vCPUs (AMD EPYC).", "phono3py and FourPhonon, phonon Boltzmann transport with three-phonon scattering and randomly sampled four-phonon processes, after a fit of force constants to given forces (24 atoms, 245 three-phonon q-points): 23 min on 16 vCPUs (AMD EPYC).", "Together these used 13 vCPU-hours."]}}